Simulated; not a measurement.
{"series": "Capture at the levels of As_Al in α-Al₂O₃", "what_changes": "the charge", "about": "These values are gathered from the members' own records, and the series may have further members that aren't given here. A pair of members is compared in the methods that have both. The methods disagree on it if two put it in opposite orders, each by more than any stated margin, and it's otherwise too close to tell if one is within that margin. Signs are counted likewise. A percentage is null where the mean size is within the margin. Agreement between methods doesn't show that they're right.", "quantities": [{"quantity": "the level above the valence band, in eV", "methods_and_checks": ["DFT, in supercells of 120 to 224 sites, with the screened hybrid HSE06, r²SCAN with 1/ε∞ of exact exchange (DD-r²SCAN), the middle-range hybrid HISS and plain r²SCAN. Each has its own band edges and its own curves, along the line between the two charges' minima. A small v is a vacancy. HSE06's levels passed their lab check, missing 55 measured ones, mostly in Si, Ge and GaN, by 0.13 eV on average (10% of the gap), while HISS's and r²SCAN's failed it. HSE06's differences within a host missed by 0.14 eV, nearly their own mean size, its only three in oxides were about 0.4 eV too shallow, and no gate oxide or silicon nitride was checked."], "members": [{"member": "(+2/+1)", "note": "+1 is never the stable charge.", "HSE06": 4.0, "DD-r²SCAN": 5.24, "HISS": 4.85, "r²SCAN": 3.04}, {"member": "(+1/0)", "note": "+1 is never the stable charge.", "HSE06": 3.44, "DD-r²SCAN": 4.57, "HISS": 4.06, "r²SCAN": 2.66}, {"member": "(0/-1)", "note": "Its own record has further notes.", "HSE06": 6.05, "DD-r²SCAN": 6.9, "HISS": 6.57, "r²SCAN": 5.23}, {"member": "(-1/-2)", "HSE06": 6.37, "DD-r²SCAN": 7.46, "HISS": 7.01, "r²SCAN": 5.65}, {"member": "(-2/-3)", "note": "-3 is never the stable charge.", "HSE06": 7.7, "DD-r²SCAN": 8.66, "HISS": 8.34, "r²SCAN": 6.9}], "agreement": {"margin": 0.03, "all methods": {"on_each_member's_sign": {"agree": 5, "disagree": 0}, "on_each_pair's_order": {"agree": 10, "disagree": 0}}, "DD-r²SCAN against HSE06": {"on_each_member's_sign": {"agree": 5, "disagree": 0}, "on_each_pair's_order": {"agree": 10, "disagree": 0}, "mean_difference": 1.05, "mean_absolute_difference_as_percent_of_the_mean_size": 19.1, "mean_absolute_difference_in_changes_between_members_as_percent_of_their_mean_size": 8.7}, "HISS against HSE06": {"on_each_member's_sign": {"agree": 5, "disagree": 0}, "on_each_pair's_order": {"agree": 10, "disagree": 0}, "mean_difference": 0.654, "mean_absolute_difference_as_percent_of_the_mean_size": 11.9, "mean_absolute_difference_in_changes_between_members_as_percent_of_their_mean_size": 6.2}, "r²SCAN against HSE06": {"on_each_member's_sign": {"agree": 5, "disagree": 0}, "on_each_pair's_order": {"agree": 10, "disagree": 0}, "mean_difference": -0.816, "mean_absolute_difference_as_percent_of_the_mean_size": 14.8, "mean_absolute_difference_in_changes_between_members_as_percent_of_their_mean_size": 4.8}}}, {"quantity": "the mean of the two charges' relaxation energies, in eV", "methods_and_checks": ["DFT, in supercells of 120 to 224 sites, with the screened hybrid HSE06, r²SCAN with 1/ε∞ of exact exchange (DD-r²SCAN), the middle-range hybrid HISS and plain r²SCAN. Each has its own band edges and its own curves, along the line between the two charges' minima. A small v is a vacancy. These missed their lab check: 20 in HSE06, mostly in GaN, were too large by 0.17 eV on average (53% of their mean), as an offset and not a factor, though changes within a host were good to 28%."], "members": [{"member": "(+2/+1)", "note": "+1 is never the stable charge.", "HSE06": 2.02, "DD-r²SCAN": 2.25, "HISS": 2.22, "r²SCAN": 1.93}, {"member": "(+1/0)", "note": "+1 is never the stable charge.", "HSE06": 1.51, "DD-r²SCAN": 1.63, "HISS": 1.66, "r²SCAN": 1.42}, {"member": "(0/-1)", "note": "Its own record has further notes.", "HSE06": 2.29, "DD-r²SCAN": 2.54, "HISS": 2.52, "r²SCAN": 2.16}, {"member": "(-1/-2)", "HSE06": 1.61, "DD-r²SCAN": 1.68, "HISS": 1.69, "r²SCAN": 1.58}, {"member": "(-2/-3)", "note": "-3 is never the stable charge. HSE06's and r²SCAN's rest on an extended curve.", "HSE06": 2.04, "DD-r²SCAN": 2.22, "HISS": 2.21, "r²SCAN": 1.97}], "agreement": {"margin": 0.03, "all methods": {"on_each_member's_sign": {"agree": 5, "disagree": 0}, "on_each_pair's_order": {"agree": 8, "disagree": 0}}, "DD-r²SCAN against HSE06": {"on_each_member's_sign": {"agree": 5, "disagree": 0}, "on_each_pair's_order": {"agree": 9, "disagree": 0}, "mean_absolute_difference_as_percent_of_the_mean_size": 9.0, "mean_absolute_difference_in_changes_between_members_as_percent_of_their_mean_size": 23.6}, "HISS against HSE06": {"on_each_member's_sign": {"agree": 5, "disagree": 0}, "on_each_pair's_order": {"agree": 8, "disagree": 0}, "mean_difference": 0.166, "mean_absolute_difference_as_percent_of_the_mean_size": 8.8, "mean_absolute_difference_in_changes_between_members_as_percent_of_their_mean_size": 17.6}, "r²SCAN against HSE06": {"on_each_member's_sign": {"agree": 5, "disagree": 0}, "on_each_pair's_order": {"agree": 9, "disagree": 0}, "mean_difference": -0.082, "mean_absolute_difference_as_percent_of_the_mean_size": 4.3, "mean_absolute_difference_in_changes_between_members_as_percent_of_their_mean_size": 11.1}}}, {"quantity": "the classical barrier to capturing an electron, in eV, where the level is in the gap and the curves give one under 2.5", "methods_and_checks": ["DFT, in supercells of 120 to 224 sites, with the screened hybrid HSE06, r²SCAN with 1/ε∞ of exact exchange (DD-r²SCAN), the middle-range hybrid HISS and plain r²SCAN. Each has its own band edges and its own curves, along the line between the two charges' minima. A small v is a vacancy. These missed their lab check: half of 16 in HSE06 were 0.12 to 2.3 eV where the measured activation energy is under 0.09, so a high one doesn't show that the real capture is slow."], "members": [{"member": "(+2/+1)", "note": "+1 is never the stable charge. HSE06's, DD-r²SCAN's, HISS's and r²SCAN's rest on an extended curve."}, {"member": "(+1/0)", "note": "+1 is never the stable charge. DD-r²SCAN's rests on an extended curve."}, {"member": "(0/-1)", "note": "Its own record has further notes. DD-r²SCAN's rests on an extended curve.", "HSE06": 0.02, "DD-r²SCAN": 0.01, "HISS": 0.0, "r²SCAN": 0.02}, {"member": "(-1/-2)", "HSE06": 0.01, "r²SCAN": 0.0}, {"member": "(-2/-3)", "note": "-3 is never the stable charge. DD-r²SCAN's rests on an extended curve.", "DD-r²SCAN": 0.07}]}, {"quantity": "the classical barrier to capturing a hole, in eV, where the level is in the gap and the curves give one under 2.5", "methods_and_checks": ["DFT, in supercells of 120 to 224 sites, with the screened hybrid HSE06, r²SCAN with 1/ε∞ of exact exchange (DD-r²SCAN), the middle-range hybrid HISS and plain r²SCAN. Each has its own band edges and its own curves, along the line between the two charges' minima. A small v is a vacancy. These missed their lab check: half of 16 in HSE06 were 0.12 to 2.3 eV where the measured activation energy is under 0.09, so a high one doesn't show that the real capture is slow."], "members": [{"member": "(+2/+1)", "note": "+1 is never the stable charge."}, {"member": "(+1/0)", "note": "+1 is never the stable charge."}, {"member": "(0/-1)", "note": "Its own record has further notes. HSE06's is not found, as the level stops moving."}, {"member": "(-1/-2)", "note": "HSE06's is over 2.5."}, {"member": "(-2/-3)", "note": "-3 is never the stable charge. HSE06's is over 2.5."}]}]}